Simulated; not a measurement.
{"formula": "Ba2PaN3", "space_group": "C2/m", "property": "Bader charges", "method": {"name": "r²SCAN, with Bader's analysis of the density", "program": "our DFT code", "known_error": "In our tests on over 100 crystals, our DFT code's and VASP's mean charges of an element differed by 0.01 e in the median, and by about 0.3 e at most, in perchlorates, where our DFT code's match a calculation with all the electrons."}, "notes": ["Sites are numbered by element in the order of the structure's list, and are given only where an element's atoms differ by 0.05 e or more.", "A Bader charge is not an oxidation state: in a salt it's usually smaller, and in an alloy it also counts how the atoms share the space.", "Our own script averages the atoms' charges, and gives any maximum of the density on a bond between two like atoms of a non-metal or metalloid to those atoms.", "The values leave out spin–orbit coupling.", "The remaining notes are on the crystal's structure and ground state.", "Few compounds of Pa have been made, so a missing competing phase is likelier than usual.", "With spin–orbit coupling a gap in r²SCAN is usually too narrow, so it needn't be nearer the real one than the gap without."], "values": {"mean_charges_e": {"Ba": 1.34, "Pa": 2.48, "N": -1.72}, "charges_of_unlike_sites_e": {"Ba1": 1.34, "Ba2": 1.37, "Ba3": 1.32}, "mean_basin_volumes_Å3": {"Ba": 24.7, "Pa": 17.5, "N": 16.6}}, "structure": {"cell": {"a": 6.509, "b": 11.19, "c": 6.754, "beta": 108.32}, "sites": [["Ba", "2a", 0, 0, 0], ["Ba", "2d", 0, 0.5, 0.5], ["Ba", "4g", 0, 0.3378, 0], ["Pa", "4h", 0, 0.1659, 0.5], ["N", "4i", 0.1728, 0, 0.6891], ["N", "8j", 0.2359, 0.1949, 0.3002]], "relaxed_in": "r²SCAN", "starting_structure": "a calculated one from the Alexandria database"}, "ground_state": {"method": "r²SCAN", "program": "our DFT code", "energy_above_hull_meV_per_atom": 0, "magnetic_order": "none"}, "notes_on_the_results": {"notes": ["The remaining notes are on the crystal's structure and ground state.", "At its size, the gap in r²SCAN is typically 20 to 40% too narrow, by our tests, and can be under half the real one."]}, "run_times": {"this_property": ["Our DFT code, r²SCAN single point with Bader charges (12 atoms, 180 k-points): 72 s on 4 vCPUs (Intel Xeon)."]}}